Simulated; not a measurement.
{"formula": "Tl2PtBrCl5", "space_group": "I4mm", "property": "orbital make-up of the electronic states", "method": {"name": "r²SCAN+rVV10, with Löwdin's projections of the states", "program": "our DFT code", "known_error": "In our tests on 61 crystals, our DFT code and VASP agreed within 0.05 eV on a centre and 1 point on a share nine times in ten, but another choice of orbitals often changes a share by 10 to 60% of itself, and typically moves a centre by 0.1 eV, or by 0.3 for an early metal's d and 0.7 for a metal's p."}, "notes": ["Our DFT code projects the states on free atoms' orbitals, made orthogonal by Löwdin's method, and our own script averages over energy, so counts and shares are approximate.", "A shell's centre is the mean energy of the middle 80% of its filled states, over all its element's atoms, and its marks are the means around their 10% and 90% points. Its count includes its share of the bonds, so a formally empty shell has one too.", "The shares of the highest filled and the lowest empty state are means over any states that are degenerate with them. Those within 0.3 eV can differ, since a flatter band nearby can outweigh that state.", "The rest of the states lies in shells that aren't named, such as most elements' outer s, or in no orbital, as between the atoms. Most metals' empty p shells aren't projected on, so their neighbours' counts and shares take in part of that weight.", "These states are calculated without spin–orbit coupling, which would split Br 4p, Pt 5d and Tl 6p.", "The remaining notes are on the crystal's structure and ground state.", "In our tests on compounds of Rh, Ir, Pd, Pt or Au with oxygen or a halogen, the gap in r²SCAN+rVV10 was typically 30 to 50% narrower than HSE06's, which may itself be too wide."], "structure": {"cell": {"a": 6.909, "c": 9.809}, "sites": [["Tl", "4b", 0, 0.5, 0], ["Pt", "2a", 0, 0, 0.2491], ["Br", "2a", 0, 0, 0.4992], ["Cl", "2a", 0, 0, 0.0102], ["Cl", "8c", 0.2382, 0.2382, 0.2498]], "relaxed_in": "r²SCAN+rVV10", "starting_structure": "a calculated one from the Alexandria database"}, "values": {"filled_shells": {"Tl 6s": {"electrons_per_atom": 2.0, "centre_eV": -2.77, "lower_mark_eV": -4.8, "upper_mark_eV": -0.3}, "Tl 6p": {"electrons_per_atom": 0.7, "centre_eV": null, "lower_mark_eV": null, "upper_mark_eV": -0.8}, "Pt 5d": {"electrons_per_atom": 8.0, "centre_eV": -3.58, "lower_mark_eV": -5.1, "upper_mark_eV": -0.5}, "Br 4p": {"electrons_per_atom": 5.2, "centre_eV": -1.71, "lower_mark_eV": -4.6, "upper_mark_eV": -0.2}, "Cl 3p": {"electrons_per_atom": 5.3, "centre_eV": -2.07, "lower_mark_eV": -4.8, "upper_mark_eV": -0.5}}, "shares_within_0.3_eV_of_the_valence_band_top_percent": {"Cl 3p": 37, "Br 4p": 25, "Tl 6s": 19, "Pt 5d": 18, "Tl 6p": 1, "the rest": 1}, "shares_within_0.3_eV_of_the_conduction_band_bottom_percent": {"Pt 5d": 41, "Cl 3p": 39, "Br 4p": 12, "Tl 6p": 1, "the rest": 8}, "shares_of_the_highest_filled_state_percent": {"Cl 3p": 32, "Br 4p": 28, "Tl 6s": 21, "Pt 5d": 18, "the rest": 1}, "shares_of_the_lowest_empty_state_percent": {"Pt 5d": 42, "Cl 3p": 31, "Br 4p": 17, "Tl 6p": 1, "the rest": 8}}, "ground_state": {"method": "r²SCAN+rVV10", "program": "our DFT code", "energy_above_hull_meV_per_atom": 3, "magnetic_order": "none"}, "notes_on_the_results": {"notes": ["Part of Tl 6p lies far down, among the s bands, which pull its lower mark down to −14.8 eV, and can pull its centre too, which comes out at −4.93 eV, so neither is given as a value.", "Energies are from the valence-band top, and states are counted down to −12 eV, or −17 for Tl 6s, Tl 6p, Br 4p and Cl 3p. A shell may have gaps between its marks, so its centre is a mean and needn't be a level. Weight in a distant band can pull a mark far out, and the centre too."]}, "run_times": {"this_property": ["Our DFT code, r²SCAN+rVV10 single point with density of states (9 atoms, 5×5×5 k-mesh, 12×12×12 k-mesh for the density of states): 28 s on 16 vCPUs (Intel Xeon)."]}}